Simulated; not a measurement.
{"formula": "RbCuZnSe2", "space_group": "Cmme", "property": "refractive index and optical absorption", "method": {"name": "r²SCAN+rVV10 by independent particles, moved to HSE06's gap, without excitons, local fields, phonons or spin–orbit coupling", "program": "dft", "known_error": "In our tests on 54 crystals with direct gaps over 1.2 eV, it missed the refractive index measured below the gap by 3% on average, while Abbe numbers were about a quarter too high, and absorption near the edge was often only half the measured."}, "notes": ["The onsets share the error of HSE06's gap. In our tests on 80 compounds of Cu or Ag, HSE06 missed the measured gap by 0.35 eV on average, and was usually too narrow.", "The remaining notes are on the crystal's structure and ground state.", "r²SCAN+rVV10 puts Cu's and Ag's filled d levels too high, so such a compound's gap is typically 0.6 to 1.1 eV too narrow, and can close."], "values": {"refractive_index_at_long_wavelengths": 2.27, "electronic_permittivity": 5.14, "refractive_index_at_589_nm": 2.39, "refractive_index_at_589_nm_by_polarisation": {"along a": 2.43, "along b": 2.31, "along c": 2.42}, "birefringence_at_long_wavelengths": 0.085, "birefringence_at_589_nm": 0.126, "abbe_number": 14, "onset_of_direct_absorption_at_1_per_μm_eV": 3.34, "onset_above_band_gap_eV": 0.4, "onset_of_direct_absorption_at_10_per_μm_eV": 3.75, "direct_absorption_at_589_nm_per_μm": 0, "efficiency_of_an_ideal_solar_cell_0.5_μm_thick_by_direct_absorption_percent": 2.1}, "structure": {"cell": {"a": 6.013, "b": 13.761, "c": 6.072}, "sites": [["Rb", "4g", 0, 0.25, 0.2365], ["Cu", "4c", 0, 0, 0], ["Zn", "4b", 0.25, 0, 0.5], ["Se", "8m", 0, 0.1075, 0.7188]], "relaxed_in": "r²SCAN+rVV10", "starting_structure": "a calculated one from the Alexandria database"}, "ground_state": {"method": "r²SCAN+rVV10", "program": "dft", "energy_above_hull_meV_per_atom": 49, "magnetic_order": "none"}, "notes_on_the_results": {"notes": ["Every transition is moved up by 0.86 eV, which makes the least direct gap 3.05 eV, as in HSE06. The band gap in HSE06 is 2.95 eV, and without phonons nothing is absorbed between the two.", "The transition across r²SCAN+rVV10's least direct gap, at Γ, is forbidden or nearly so: its Kane energy 2|p|²/m is under 0.01 eV. The first transition at that point whose mean Kane energy is 1 eV or more lies 0.47 eV higher.", "Some polarisation reaches 1 per μm at 3.23 eV, and at 3.54 eV all of them do, a spread of 0.31 eV. By axis, it is first reached at 3.36 eV along a, 3.54 eV along b and 3.23 eV along c.", "Up to 10 eV, the mean ε₂, smoothed by 0.1 eV, has peaks of 7.6 at 5.2 eV and 8.3 at 6.7 eV.", "Sunlight (AM1.5G) offers 2.2 mA/cm² above the band gap of 2.95 eV, of which a film 500 nm thick on a mirror, with no reflection at its front, absorbs 0.9 by direct transitions. With only the radiative loss of a perfect absorber with that gap, a film's efficiency would be 2.1%."]}, "run_times": {"this_property": ["HSE06 single point with band energies (10 atoms, 36 k-points, bands at 3 k-points): 21 s on 16 vCPUs (Intel Xeon).", "r²SCAN+rVV10 single point with independent-particle optics (10 atoms, 72 k-points, 119 bands, k·p interpolation between the k-points): 59 s on 4 vCPUs (Intel Xeon).", "r²SCAN+rVV10 single point with independent-particle optics (10 atoms, 72 k-points, 1 k-point for the optics, 18 empty bands): 31 s on 4 vCPUs (Intel Xeon).", "Together these used 12 vCPU-minutes."]}}